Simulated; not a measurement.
{"formula": "SrCuZn", "space_group": "P-6m2", "property": "electric field gradients and quadrupole couplings", "method": {"name": "r²SCAN", "program": "dft", "known_error": "In our tests on 74 crystals, 83 quadrupole couplings of various elements lay typically 10% from the measured ones, and within 25% four times in five, though small ones can be far off."}, "notes": ["The gradients are for atoms at rest. Vzz is the tensor's principal value of largest size. A coupling is the size of eQVzz/h, for the isotope's tabulated quadrupole moment Q (Stone, IAEA, INDC(NDS)-0833, 2021)."], "caution": "Some of these results are doubtful; see the notes after them.", "values": {"sites": {"Sr": {"Vzz_1e21_V_per_m2": -3.48, "asymmetry": 0.0, "isotope": "87Sr", "quadrupole_coupling_size_MHz": 25.7, "highest_NQR_line_MHz": 4.28}, "Cu": {"Vzz_1e21_V_per_m2": 3.74, "asymmetry": 0.0, "Vzz_axis": "along c", "isotope": "63Cu", "quadrupole_coupling_size_MHz": 19.9, "highest_NQR_line_MHz": 9.94}, "Zn": {"Vzz_1e21_V_per_m2": 5.85, "asymmetry": 0.0, "isotope": "67Zn", "quadrupole_coupling_size_MHz": 17.3, "highest_NQR_line_MHz": 5.18}}}, "structure": {"cell": {"a": 4.33, "c": 4.367}, "sites": [["Sr", "1a", 0, 0, 0], ["Cu", "1d", "1/3", "2/3", 0.5], ["Zn", "1f", "2/3", "1/3", 0.5]], "relaxed_in": "r²SCAN", "starting_structure": "a calculated one from the Alexandria database"}, "ground_state": {"method": "r²SCAN", "program": "dft", "energy_above_hull_meV_per_atom": 30, "magnetic_order": "none"}, "notes_on_the_results": {"notes": ["By Löwdin's projections, Cu's d orbitals hold 9.81 electrons, and dxy + dx²−y² − (dxz + dyz)/2 − dz² is −0.01, with z along the axis of Vzz. These counts move charge from anions to cations, so they compare only between sites with like neighbours, and to about 0.03 electron. A positive imbalance makes Vzz more positive, but uneven p orbitals, which aren't counted, often outweigh it.", "At Sr and Zn, a coarser mesh of k-points may change the gradient by up to a quarter, or by 0.04 × 10²¹ V/m² where it is small."]}, "run_times": {"this_property": ["r²SCAN single point with electric field gradients (3 atoms, 26×26×26 k-mesh): 20 s on 16 vCPUs (AMD EPYC).", "r²SCAN single point with electric field gradients (3 atoms, 19×19×19 k-mesh): 31 s on 4 vCPUs (AMD EPYC).", "r²SCAN single point (3 atoms, 3,840 k-points): 24 s on 4 vCPUs (AMD EPYC).", "Together these used 9.0 vCPU-minutes."]}}